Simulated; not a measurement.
{"formula": "La3Cu2Sn4", "space_group": "C2/m", "property": "electric field gradients and quadrupole couplings", "method": {"name": "r²SCAN", "program": "dft", "known_error": "In our tests on 74 crystals, 83 quadrupole couplings of various elements lay typically 10% from the measured ones, and within 25% four times in five, though small ones can be far off."}, "notes": ["The gradients are for atoms at rest. Vzz is the tensor's principal value of largest size. A coupling is the size of eQVzz/h, for the isotope's tabulated quadrupole moment Q (Stone, IAEA, INDC(NDS)-0833, 2021). A site's number counts its element's sites in the structure's order.", "Spin–orbit coupling is left out, which can move the gradients at and beside Sn. In our tests it moved some heavy elements' by next to nothing, and Bi's in Bi₂Se₃ by over half."], "caution": "Some of these results are doubtful; see the notes after them.", "values": {"sites": {"La1": {"Vzz_1e21_V_per_m2": 3.88, "asymmetry": 0.13, "isotope": "139La", "quadrupole_coupling_size_MHz": 19.3, "highest_NQR_line_MHz": 4.13}, "La2": {"Vzz_1e21_V_per_m2": -1.48, "asymmetry": 0.39, "isotope": "139La", "quadrupole_coupling_size_MHz": 7.35, "highest_NQR_line_MHz": 1.55}, "Cu": {"Vzz_1e21_V_per_m2": 3.05, "asymmetry": 0.64, "Vzz_axis": "at 90° to its shortest bond (to Sn)", "isotope": "63Cu", "quadrupole_coupling_size_MHz": 16.2, "highest_NQR_line_MHz": 8.66}, "Sn1": {"Vzz_1e21_V_per_m2": 15.5, "asymmetry": 0.03}, "Sn2": {"Vzz_1e21_V_per_m2": -14.8, "asymmetry": 0.93}}}, "structure": {"cell": {"a": 11.923, "b": 4.586, "c": 8.995, "beta": 101.89}, "sites": [["La", "2a", 0, 0, 0], ["La", "4i", 0.3422, 0, 0.3342], ["Cu", "4i", 0.3959, 0, 0.7154], ["Sn", "4i", 0.068, 0, 0.3845], ["Sn", "4i", 0.2879, 0, 0.9292]], "relaxed_in": "r²SCAN", "starting_structure": "a calculated one from the Alexandria database"}, "ground_state": {"method": "r²SCAN", "program": "dft", "energy_above_hull_meV_per_atom": 0, "magnetic_order": "none"}, "notes_on_the_results": {"notes": ["By Löwdin's projections, Cu's d orbitals hold 9.75 electrons, and dxy + dx²−y² − (dxz + dyz)/2 − dz² is −0.06, with z along the axis of Vzz. These counts move charge from anions to cations, so they compare only between sites with like neighbours, and to about 0.03 electron. A positive imbalance makes Vzz more positive, but uneven p orbitals, which aren't counted, often outweigh it.", "At La1, La2, Sn1 and Sn2, a coarser mesh of k-points may change the gradient by up to a quarter, or by 0.04 × 10²¹ V/m² where it is small.", "Where the asymmetry is near 1, Vzz's sign and axis say little."]}, "run_times": {"this_property": ["r²SCAN single point with electric field gradients, 2 runs (9 atoms): 26 s (784 k-points) and 53 s (1,728 k-points) on 16 vCPUs (AMD EPYC).", "r²SCAN single point (9 atoms, 432 k-points): 22 s on 16 vCPUs (AMD EPYC).", "Together these used 27 vCPU-minutes."]}}